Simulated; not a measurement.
{"formula": "PbS", "space_group": "Fm-3m", "property": "point defect", "of": {"defect": "O on S's site"}, "method": {"name": "r²SCAN+rVV10 supercell at one k-point, searched from several starting structures in PBEsol, corrected for its size, and set against HSE06's band edges, with the energies of the states that are stable or nearly so from a larger supercell of 128 atoms", "program": "VASP 6.6.1, with our DFT code for the band edges and the permittivity, and pydefect 0.10.1 for the correction", "known_error": "This sort of defect wasn't checked systematically, but donors' levels deeper than 0.1 eV were 0.4 eV from measured ones on average, and anion vacancies' 0.6 eV; formation energies were 0.5 eV off for Schottky and Frenkel pairs, nearly all in halides, and a like calculation of neutral oxygen vacancies was 0.8 eV off; those tests had no larger supercell."}, "notes": ["Charges from +2 to −2 were calculated, in a supercell of 54 atoms whose images lie 12.6 Å apart. There, at one mean-value k-point, away from Γ, VASP relaxed 14 defect structures with PBEsol, and then, with r²SCAN+rVV10, the best at each charge that the defect held. A relaxation stops, often at its first step in the second functional, once it is predicted to gain under 4 meV more in the first or 8 meV in the second, and that gain is counted. One that runs out of steps may have up to 50 meV left. The size correction (after Kumagai and Oba) uses a static permittivity of over 200.", "O₂ is taken as no richer than at 1000 K and 1 bar, and all else is at 0 K.", "An electron that might trap itself beside it wasn't sought. Only the nearest neighbours are listed, so longer bonds may be left out.", "The remaining notes are on the crystal's structure and ground state.", "The ground state's two gaps alone don't show whether spin–orbit coupling has inverted the bands.", "Without spin–orbit coupling, the gap in r²SCAN+rVV10 of a compound of Pb, Bi or Po can be far wider than the real one, as it is in PbTe and Bi₂Te₃.", "With spin–orbit coupling a gap in r²SCAN+rVV10 is usually too narrow, unless the bands are inverted, so it needn't be nearer the real one than the gap without."], "caution": "Some of these results are doubtful; see the notes after them.", "values": {"host_band_gap_eV": 0.81, "stable_charges": [0], "transition_levels": [], "formation_energy_with_fermi_level_at_valence_band_top_eV": {"0": 0.73}, "formation_energy_with_fermi_level_in_mid_gap_eV": 0.73, "growth_for_these_energies": {"favours_the_defect": "most", "chemical_potentials_from_elements_at_0_K_eV": {"O": -2.18, "S": -0.97}, "in_equilibrium_with": ["solid PbO from the Materials Project"]}}, "structure": {"cell": {"a": 5.941}, "sites": [["Pb", "4a", 0, 0, 0], ["S", "4b", 0.5, 0.5, 0.5]], "relaxed_in": "r²SCAN+rVV10", "starting_structure": "a measured one from the Crystallography Open Database"}, "ground_state": {"method": "r²SCAN+rVV10", "program": "our DFT code", "energy_above_hull_meV_per_atom": 0, "magnetic_order": "none"}, "notes_on_the_results": {"notes": ["Aligned by the mean electrostatic potential, HSE06's valence-band top lies 0.16 eV below r²SCAN+rVV10's, and its conduction-band bottom 0.05 eV above r²SCAN+rVV10's, whose gap is 0.60 eV with the supercell's settings. These values leave out spin–orbit coupling, which narrows the ground state's gap by 0.48 eV. Unless it is said below, a deep level stays put while those edges move, so its depth changes by that edge's shift.", "With r²SCAN+rVV10, VASP also relaxed the states that are stable or nearly so in a larger supercell, of 128 atoms whose images lie 16.8 Å apart, and corrected them likewise. That changed their energies by +0.06 eV at 0. The results include those changes, while the structures and any other state's energy are the first cell's. Counting from the valence-band top, the first cell alone gave no level in the gap.", "The defect is neutral at every Fermi level, with no level in the gap.", "At a charge of 0, it has 3 Pb at 2.33 Å, where S had 6 Pb at 2.97 Å, and lies 0.7 Å off the site.", "With the Fermi level at the valence-band top, the formation energy is 2.03 eV at a charge of +2 and 2.61 eV at +1. By these runs those charges are never stable, and in a larger cell the defect may not keep them."]}, "run_times": {"this_property": ["Our DFT code, r²SCAN single point, 2 runs (2 atoms): 3 s (6×6×6 k-mesh) and 3 s (9×9×9 k-mesh) on 4 vCPUs.", "Our DFT code, r²SCAN single point with band energies, 3 runs (2 atoms): from 2 s (432 k-points, bands at 12 k-points) to 4 s (7×7×7 k-mesh, bands at 4 k-points) on 4 vCPUs (AMD EPYC), summing to 10 s.", "Our DFT code, HSE06 single point with band energies (2 atoms, 7×7×7 k-mesh, bands at 1 k-point): 10 s on 16 vCPUs (AMD EPYC).", "Our DFT code, r²SCAN DFPT Γ-point phonons, permittivity and Born charges with their ground state (2 atoms, 9×9×9 k-mesh, 9×9×9 k-mesh for the density and further k-points of its own for the field's response): 24 s on 4 vCPUs (AMD EPYC).", "Our DFT code, r²SCAN DFPT Γ-point phonons with their ground state (2 atoms, 14×14×14 k-mesh): 8 s on 16 vCPUs (AMD EPYC).", "pydefect, finite-size charge corrections, 14 runs: 1 to 2 s each on 4 vCPUs (AMD EPYC), summing to 23 s.", "Its runs, timed or not, include those on the perfect crystal, and any on an element, but not those behind its hull of competing phases."]}}